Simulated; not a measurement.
{"formula": "CaSc2Cu4Si4", "space_group": "Immm", "property": "plasma frequency and Fermi velocity", "method": {"name": "r²SCAN", "program": "The DFT code and BoltzTraP2 26.3.1", "known_error": "In our tests on 28 metals, its plasma frequencies missed the measured ones by 13% in the median and were mostly too high, most of all in the magnets Fe and FeSn, at 1.7 and 2.6 times the measured."}, "notes": ["BoltzTraP2 interpolated the bands from 520 irreducible k-points. The sums over the Fermi surface are at 300 K, without spin–orbit coupling. The plasma frequency is Drude's, unscreened. All electrons are taken to have one mean free path λ, which isn't calculated. Correlations that make electrons heavier are left out."], "values": {"plasma_frequency_eV": 3.32, "rms_fermi_velocity_1e5_m_per_s": 4.85, "resistivity_times_mean_free_path_1e-16_ohm_m2": 22.8, "lowest_plasma_frequency_eV": 1.93, "highest_plasma_frequency_eV": 4.55, "resistivity_times_mean_free_path_along_best_axis_1e-16_ohm_m2": 12.9, "resistivity_times_mean_free_path_along_worst_axis_1e-16_ohm_m2": 60.4}, "structure": {"cell": {"a": 3.954, "b": 6.58, "c": 13.208}, "sites": [["Ca", "2a", 0, 0, 0], ["Sc", "4j", 0.5, 0, 0.374], ["Cu", "8l", 0, 0.3069, 0.3274], ["Si", "4h", 0, 0.1765, 0.5], ["Si", "4i", 0, 0, 0.2225]], "relaxed_in": "r²SCAN", "starting_structure": "a calculated one, made by putting other elements into a structure from the Materials Project or the Crystallography Open Database and relaxing it with the learned potential PET-OMat"}, "ground_state": {"method": "r²SCAN", "program": "dft", "energy_above_hull_meV_per_atom": 6, "magnetic_order": "none"}, "notes_on_the_results": {"notes": ["The plasma frequency is 4.55 eV along a, 2.94 along c and 1.93 along b, with a root mean square of 3.32. On their own k-mesh, these sums have 0.28 states per eV and atom at the Fermi level.", "The resistivity times λ is 12.9 × 10⁻¹⁶ Ω m² along a, 26.7 along c and 60.4 along b, with a harmonic mean of 22.8."]}, "run_times": {"this_property": ["r²SCAN single point with band energies, 5 runs (11 atoms, 240 k-points): from 11 s (bands at 77 k-points) to 19 s (bands at 320 k-points) on 16 vCPUs (AMD EPYC), summing to 76 s.", "BoltzTraP2, band interpolation and Boltzmann transport, 3 runs (11 atoms, 5 bands): from 4 s (77 irreducible k-points) to 7 s (520 irreducible k-points) on 4 vCPUs (AMD EPYC), summing to 15 s.", "Together these used 21 vCPU-minutes."]}}